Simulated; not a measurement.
{"formula": "MnPd6Ag", "space_group": "P4/mmm", "property": "magnetic ground state among collinear orders", "method": {"name": "r²SCAN", "program": "dft", "known_error": "On metals of V to Ni other than oxides and halides in our tests, it told rightly whether a magnet has a net moment or is an antiferromagnet in 82 of 96, made strong magnets' net moments 14% too large on average, and gave moments to 13 of 22 that have no magnetic order. Its competing phases and elements may have used any of our builds. Put on one zero, their energies agreed within 0.13 meV per atom in nine of ten, but about one magnetic run in fifty ended in another state."}, "notes": ["The moments are spins alone, and a site's is that within a sphere whose radius is about 0.4 of its atom's shortest bond.", "A label such as Pd1 counts that element's sites, in the structure's order.", "Plain r²SCAN's moments in the antiferromagnetic metals that we tested were about right where the measured ones are large, but 1 to 2 μB too high where those are about 2 μB or less. Plain r²SCAN also gives moments, small or large, to many metals that have no magnetic order."], "caution": "Some of these results are doubtful; see the notes after them.", "structure": {"cell": {"a": 3.924, "c": 7.88}, "sites": [["Mn", "1a", 0, 0, 0], ["Pd", "1c", 0.5, 0.5, 0], ["Pd", "1d", 0.5, 0.5, 0.5], ["Pd", "4i", 0, 0.5, 0.2438], ["Ag", "1b", 0, 0, 0.5]], "relaxed_in": "r²SCAN", "starting_structure": "a calculated one from the Alexandria database"}, "values": {"magnetic_order": "antiferromagnetic", "kind_of_order_is_decided_in_this_method": true, "net_moment_μB_per_formula_unit": 0.0, "site_moments_μB": {"Mn": [4.18, -4.18], "Pd1": [0.28, -0.28], "Pd3": [0.18, -0.18]}, "list_of_orders": [{"order": "the ground state's order (spins opposed in none of the Mn–Mn pairs at 3.92 Å and all at 7.88 Å)", "energy_meV_per_magnetic_atom": -14.2}, {"order": "parallel spins", "energy_meV_per_magnetic_atom": 0}, {"order": "spins opposed in all of the Mn–Mn pairs at 3.92 Å and all at 7.88 Å", "energy_meV_per_magnetic_atom": 32}, {"order": "spins opposed in half of the Mn–Mn pairs at 3.92 Å and all at 7.88 Å", "energy_meV_per_magnetic_atom": 36}]}, "ground_state": {"method": "r²SCAN", "program": "dft", "energy_above_hull_meV_per_atom": 14}, "notes_on_the_results": {"notes": ["By their coarse meshes of k-points, the list's energies can be several meV off.", "Spins are parallel out to 7.85 Å, and opposed in all of the Mn–Mn pairs at 7.88 Å and in none at 8.78 Å. The spins form alternating (001) layers, 7.9 Å apart.", "This is the lowest state found from seven collinear starts. The list's distances and energies, per Mn, are from rougher runs with fewer k-points, on the structure relaxed from parallel spins. With the full k-points, and relaxed only where that promised a gain, this state lies 7.0 meV per Mn below parallel spins. Relaxing this order promised next to no gain, so its structure is the one to which the parallel start relaxed. The list leaves out further states, from +38 up."]}}